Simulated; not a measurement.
{"formula": "RbBe2VF8", "space_group": "R-3", "property": "effective masses", "method": {"name": "r²SCAN+U without spin–orbit coupling or phonons, as the bare bands' conductivity masses, averaged over each edge's carriers at 300 K", "program": "The DFT code and BoltzTraP2 26.3.1"}, "notes": ["A carrier's mass is the harmonic mean over directions.", "The distance to the next band is the least at one k-point, among the states within 0.1 eV of the edge.", "A density-of-states mass is that of one band with both spins which would hold as many carriers.", "The moments are held in their order, which a real crystal may have lost at 300 K. Another order, even of nearly the same energy, can halve or double a heavy mass.", "Values are capped at 50 mₑ. A heavier mass is only rough, and the interpolation's noise can make it far too light.", "These masses can depend strongly on the U, and with the same U two codes differed by a quarter in one of our tests. Real carriers in such a crystal may hop as small polarons, which are left out.", "Coordinates of k are in the reciprocal axes of the conventional cell.", "The remaining notes are on the crystal's structure and ground state.", "In our tests on five chlorides and bromides, the gap in r²SCAN with a U was up to 1.5 eV too narrow. We have tested no fluoride, whose gap may be several eV too narrow.", "r²SCAN+U can choose the wrong magnetic order, or give one to a crystal that really has none."], "caution": "Some of these results are doubtful; see the notes after them.", "values": {"electron_mass_mₑ": "over 50", "electron_masses_by_direction_mₑ": {"in the ab plane": "over 50", "along c": "over 50"}, "electron_density_of_states_mass_mₑ": 33, "effective_density_of_conduction_states_at_300_K_per_cm3": 4.8e+21, "conduction_bottom_at": "Γ", "distance_to_the_next_conduction_band_of_its_spin_eV": 2.25, "distance_to_the_conduction_bottom_of_the_other_spin_eV": 1.28, "hole_mass_mₑ": 45, "hole_masses_by_direction_mₑ": {"in the ab plane": 30, "along c": "over 50"}, "hole_density_of_states_mass_mₑ": 21, "effective_density_of_valence_states_at_300_K_per_cm3": 2.5e+21, "valence_top_at": "zone-boundary point k = (0.5, 0, 0.5)", "distance_to_the_next_valence_band_of_its_spin_eV": 0.0, "distance_to_the_valence_top_of_the_other_spin_eV": 2.34}, "structure": {"cell": {"a": 4.819, "c": 24.337}, "sites": [["Rb", "3a", 0, 0, 0], ["Be", "6c", 0, 0, 0.2374], ["V", "3b", 0, 0, 0.5], ["F", "6c", 0, 0, 0.2982], ["F", "18f", 0.0136, 0.3807, 0.8804]], "relaxed_in": "r²SCAN+U (U = 1 eV on V)", "starting_structure": "a calculated one from the Alexandria database"}, "ground_state": {"method": "r²SCAN+U", "program": "dft", "energy_above_hull_meV_per_atom": 8, "magnetic_order": "ferromagnetic", "kind_of_order_is_decided_in_this_method": false}, "notes_on_the_results": {"notes": ["The conduction band comes within 0.02 eV of its bottom at the zone-boundary point k = (0.5, 0, 0.5) too.", "Electrons, whose edge lies at Γ: 3100 mₑ in the ab plane and 5700 along c, with a harmonic mean of 3600. Their band comes within 0.02 eV of that edge at the zone-boundary point k = (0.5, 0, 0.5), where the gap counts as direct. Their density-of-states mass, that of one band with both spins which would hold as many carriers as all their valleys do, is 33.2 mₑ. At the edge's own wavevector, the next band of its spin lies 2.32 eV higher. Among the states within 0.1 eV of the edge, that vertical distance falls to about 2.25 eV. The other spin's edge lies about 1.28 eV higher.", "Holes, whose edge lies at the zone-boundary point k = (0.5, 0, 0.5): 29.9 mₑ in the ab plane and 5900 along c, with a harmonic mean of 44.7. Their density-of-states mass, that of one band with both spins which would hold as many carriers as all their valleys do, is 21.4 mₑ. At the edge's own wavevector, the next band of its spin lies 0.12 eV lower. Among the states within 0.1 eV of the edge, that vertical distance falls to zero. The other spin's edge lies about 2.34 eV lower.", "HSE06 puts the conduction bottom at zone-boundary point k = (0, 0.5, 1), so the electrons' masses may differ from these.", "HSE06 puts the valence top at zone-boundary point k = (0, 0.5, 1), so the holes' masses may differ from these.", "The gap of these bands, 1.96 eV, is well under HSE06's, 3.82, but HSE06 can overstate the gaps of such compounds, so either may be the nearer.", "The remaining notes are on the crystal's structure and ground state.", "The magnetic order is undecided, since the lowest states are too close to rank with confidence."], "on_the_method": {"known_error": "We have no test on magnets or on bands as narrow as its electrons' and holes', whose masses depend strongly on the functional and the U, and whose real carriers often hop as small polarons."}}, "run_times": {"this_property": ["r²SCAN+U single point with band energies, 4 runs (12 atoms, 256 k-points, spin-polarised): from 10 s (bands at 68 k-points) to 30 s (bands at 320 k-points) on 16 vCPUs, summing to 81 s.", "BoltzTraP2, band interpolation and Boltzmann transport (12 atoms, 3 bands, 68 irreducible k-points): 3 s on 4 vCPUs (AMD EPYC).", "Together these used 22 vCPU-minutes."]}}